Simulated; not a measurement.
{"formula": "K3Mn2I2Cl5", "space_group": "I4/mmm", "property": "Bader charges", "method": {"name": "r²SCAN+U+rVV10 (U = 1.7 eV on Mn), with Bader's analysis of the density", "program": "our DFT code", "known_error": "In our tests on over 100 crystals, our DFT code's and VASP's mean charges of an element differed by 0.01 e in the median, and by about 0.3 e at most, in perchlorates, where our DFT code's match a calculation with all the electrons."}, "notes": ["A Bader charge is not an oxidation state: in a salt it's usually smaller, and in an alloy it also counts how the atoms share the space.", "Our own script averages the atoms' charges, and gives any maximum of the density on a bond between two like atoms of a non-metal or metalloid to those atoms.", "The values leave out spin–orbit coupling.", "The remaining notes are on the crystal's structure and ground state.", "In our tests on five chlorides and bromides, the gap in r²SCAN with a U was up to 1.5 eV too narrow.", "With spin–orbit coupling a gap in r²SCAN+U+rVV10 is usually too narrow, so it needn't be nearer the real one than the gap without.", "r²SCAN+U+rVV10 can choose the wrong magnetic order, or give one to a crystal that really has none."], "values": {"mean_charges_e": {"K": 0.87, "Mn": 1.42, "I": -0.74, "Cl": -0.79}, "mean_basin_volumes_Å3": {"K": 22.0, "Mn": 11.3, "I": 54.1, "Cl": 29.6}}, "structure": {"cell": {"a": 5.034, "c": 27.229}, "sites": [["K", "2a", 0, 0, 0], ["K", "4e", 0, 0, 0.1701], ["Mn", "4e", 0, 0, 0.4068], ["I", "4e", 0, 0, 0.3018], ["Cl", "2b", 0, 0, 0.5], ["Cl", "8g", 0, 0.5, 0.0889]], "relaxed_in": "r²SCAN+U+rVV10 (U = 1.7 eV on Mn)", "starting_structure": "a calculated one from the Alexandria database"}, "ground_state": {"method": "r²SCAN+U+rVV10", "program": "our DFT code", "energy_above_hull_meV_per_atom": 2, "magnetic_order": "antiferromagnetic"}, "run_times": {"this_property": ["Our DFT code, r²SCAN+U+rVV10 single point with Bader charges (24 atoms, 64 k-points, spin-polarised): 59 s on 16 vCPUs (Intel Xeon)."]}}